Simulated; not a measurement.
{"formula": "Bi2TeS2", "space_group": "R3m", "property": "point defect", "of": {"defect": "F on S's site", "site": ["S", "3a", 0, 0, 0.829]}, "method": {"name": "HSE06 supercell at one k-point, with the atoms held where r²SCAN+rVV10 left them after a search in PBEsol, and corrected for its size", "program": "VASP 6.6.1, with our DFT code for the band gap and the permittivities, and pydefect 0.10.1 for the correction", "known_error": "Twenty donors' levels were 0.13 eV from measured ones on average, but the eight deeper than 0.1 eV were 0.3 off and the worst 1.2."}, "notes": ["Charges from +1 to −1 were calculated, in a supercell of 50 atoms whose images lie 10.9 Å apart. There, at one mean-value k-point, away from Γ, VASP relaxed eleven defect structures with PBEsol, and then, with r²SCAN+rVV10, the best at each charge that the defect held. A relaxation stops, often at its first step in the second functional, once it is predicted to gain under 4 meV more in the first or 8 meV in the second, and that gain is counted. One that runs out of steps may have up to 50 meV left. The size correction (after Kumagai and Oba) uses a static permittivity of 14 to 89 by axis. Of two sites it is on the one that is lowest at a charge of +1, by 0.27 eV in PBEsol. Its other charges were started only there, and on another site its levels may differ.", "Only the nearest neighbours are listed, so longer bonds may be left out.", "A shallow level's depth isn't the hybrid's own, since the model takes its mass and permittivity from the study in r²SCAN.", "The remaining notes are on the crystal's structure and ground state.", "The ground state's two gaps alone don't show whether spin–orbit coupling has inverted the bands.", "Without spin–orbit coupling, the gap in r²SCAN+rVV10 of a compound of Pb, Bi or Po can be far wider than the real one, as it is in PbTe and Bi₂Te₃.", "With spin–orbit coupling a gap in r²SCAN+rVV10 is usually too narrow, unless the bands are inverted, so it needn't be nearer the real one than the gap without."], "caution": "Some of these results are doubtful; see the notes after them.", "structure": {"cell": {"a": 4.135, "c": 29.173}, "sites": [["Bi", "3a", 0, 0, 0], ["Bi", "3a", 0, 0, 0.2097], ["Te", "3a", 0, 0, 0.3957], ["S", "3a", 0, 0, 0.6035], ["S", "3a", 0, 0, 0.829]], "relaxed_in": "r²SCAN+rVV10", "starting_structure": "a calculated one, made by putting other elements into a structure from the Materials Project or the Crystallography Open Database and relaxing it with the learned potential PET-OMat"}, "values": {"host_band_gap_eV": 1.16, "stable_charges": [1, 0], "transition_levels": [{"charges": "+1/0", "above_valence_band_eV": 1.16, "below_conduction_band_eV": 0.0, "kind": "shallow donor"}]}, "ground_state": {"method": "r²SCAN+rVV10", "program": "our DFT code", "energy_above_hull_meV_per_atom": 21, "magnetic_order": "none"}, "notes_on_the_results": {"notes": ["VASP then ran HSE06 on two of the defect's structures and on the perfect cell, with the atoms held. Those are the states that were stable in r²SCAN or might become so, and the hybrid hasn't tested any other charge. The valence-band top is the perfect cell's highest level, moved by r²SCAN's step from its k-point to the true top, and the gap of 1.2 eV is HSE06's by our DFT code. These values leave out spin–orbit coupling, which narrows the ground state's gap by 0.73 eV.", "As the Fermi level rises through the gap, the defect's charge goes from +1 to 0. (+1/0) is shallow: no deeper state of its electron was found, and a hydrogen-like model with a calculated band mass of 0.28 free-electron masses binds it by under 0.01 eV. No negative state was found to be stable in the gap.", "Counting from the valence-band top, the study from r²SCAN+rVV10's energies, in the same gap, has (+1/0) shallow, under 0.01 eV from the conduction-band bottom by a hydrogen-like model.", "At a charge of +1, it has 3 Bi at 2.51 to 2.58 Å, where S had 3 Bi at 2.76 Å, and lies 0.7 Å off the site.", "In HSE06 some of the charge is in a band at a charge of 0, so that state is left out.", "At a charge of −1 the extra electrons spread widely from each of the search's usual starting structures that settled in PBEsol, whose conduction band lies too low. So four distorted starting structures were relaxed again at a k-point where that band lies 0.39 eV higher. None gave a settled structure with those electrons localised in the gap. A DX centre isn't ruled out.", "These further numbers aren't settled. A state at a charge of 0 isn't counted, since some of the charge is in a band. If it is counted, then by HSE06's own states, at +1 and 0, (+1/0) lies 0.20 eV inside the conduction band. The energy of so spread an electron depends on the cell. At its one k-point, the perfect crystal's lowest empty level lies 0.44 eV above the conduction-band bottom, and the electron gains up to 0.09 eV by exchange with itself."]}, "run_times": {"this_property": ["Our DFT code, r²SCAN single point, 2 runs (5 atoms): 4 s (100 k-points) and 9 s (338 k-points) on 4 vCPUs.", "Our DFT code, r²SCAN single point with band energies, 3 runs (5 atoms): from 5 s (200 k-points, bands at 7 k-points) to 20 s (200 k-points, bands at 104 k-points) on 4 vCPUs (Intel Xeon), summing to 31 s.", "Our DFT code, HSE06 single point with band energies (5 atoms, 121 k-points, bands at 4 k-points): 70 s on 16 vCPUs (Intel Xeon).", "Our DFT code, r²SCAN DFPT Γ-point phonons, permittivity and Born charges with their ground state (5 atoms, 200 k-points, 675-point k-mesh for the density and further k-points of its own for the field's response): 1.7 min on 4 vCPUs (AMD EPYC).", "pydefect, finite-size charge corrections, 11 runs: 2 to 4 s each on 4 vCPUs (AMD EPYC), summing to 33 s.", "Its runs, timed or not, include those on the perfect crystal, and the semilocal search for the defect's structures."]}}